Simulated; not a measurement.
{"series": "Exchange of hydroxide, oxide or water for C₄H₆O₆, to give Sb(III) with 1 × L-tartrate, at a net charge of q", "what_changes": "the net charge q, by protons", "about": "These values are gathered from the members' own records, and the series may have further members that aren't given here. A pair of members is compared in the methods that have both. The methods disagree on it if two put it in opposite orders, each by more than any stated margin, and it's otherwise too close to tell if one is within that margin. Signs are counted likewise. A percentage is null where the mean size is within the margin. Agreement between methods doesn't show that they're right.", "quantities": [{"quantity": "log₁₀ K of exchange, with 12 outer waters", "methods_and_checks": ["Single points in def2-TZVPD and SMD water, with any CCSD(T) in a local approximation (DLPNO) and near its basis limit, on B3LYP-D4's structures and vibrations of the lowest forms that a learned potential proposed, at 25 °C. Any CCSD(T) has ωB97M-V's outer waters. All methods share their arrangements, which scatter by about 6 kJ/mol a solute, so small differences between members may be chance. We found too few measured constants of this sort to check it. As a rough guide, this is the check of our binding constants. Against 553 binding constants that were measured, or follow from measured constants, ωB97M-V's values with 12 outer waters were 2.5 powers of ten off on average (50% of their mean size), with a mean error of +1.8."], "members": [{"member": "q = 0", "note": "[Sb(OH)₃] + C₄H₆O₆ ⇌ [Sb(C₄H₄O₆)(OH)(H₂O)₂].", "ωB97M-V": 6.2, "PBE0-D3(BJ)": 4.7, "r²SCAN-D4": 4.4}, {"member": "q = −1", "note": "[Sb(OH)₄]⁻ + C₄H₆O₆ ⇌ [Sb(C₄H₃O₆)(OH)(H₂O)]⁻ + 2 H₂O.", "ωB97M-V": 15.3, "PBE0-D3(BJ)": 14.8, "r²SCAN-D4": 13.2}], "agreement": {"margin": 0.5, "all methods": {"on_each_member's_sign": {"agree": 2, "disagree": 0}, "on_each_pair's_order": {"agree": 1, "disagree": 0}}, "PBE0-D3(BJ) against ωB97M-V": {"on_each_member's_sign": {"agree": 2, "disagree": 0}, "on_each_pair's_order": {"agree": 1, "disagree": 0}, "mean_difference": -1.0, "mean_absolute_difference_as_percent_of_the_mean_size": 9.3, "mean_absolute_difference_in_changes_between_members_as_percent_of_their_mean_size": 11.0}, "r²SCAN-D4 against ωB97M-V": {"on_each_member's_sign": {"agree": 2, "disagree": 0}, "on_each_pair's_order": {"agree": 1, "disagree": 0}, "mean_difference": -1.95, "mean_absolute_difference_as_percent_of_the_mean_size": 18.1, "mean_absolute_difference_in_changes_between_members_as_percent_of_their_mean_size": 3.3}}}, {"quantity": "log₁₀ K of exchange, with no outer waters", "methods_and_checks": ["Single points in def2-TZVPD and SMD water, with any CCSD(T) in a local approximation (DLPNO) and near its basis limit, on B3LYP-D4's structures and vibrations of the lowest forms that a learned potential proposed, at 25 °C. Each species' form was chosen by ωB97M-V, allowing for outer waters, and so needn't be its lowest without them, or in another method. We found too few measured constants of this sort to check it. As a rough guide, this is the check of our binding constants. Against 553 binding constants that were measured, or follow from measured constants, ωB97M-V's values with no outer waters were 9.3 powers of ten off on average (185% of their mean size), with a mean error of +9.3."], "members": [{"member": "q = 0", "note": "[Sb(OH)₃] + C₄H₆O₆ ⇌ [Sb(C₄H₄O₆)(OH)(H₂O)] + H₂O.", "ωB97M-V": 2.6, "PBE0-D3(BJ)": 2.7, "r²SCAN-D4": 2.6, "LC-ωPBE-D3(BJ)": 2.8, "CCSD(T)": 2.1}, {"member": "q = −1", "note": "[Sb(OH)₄]⁻ + C₄H₆O₆ ⇌ [Sb(C₄H₃O₆)(OH)]⁻ + 3 H₂O.", "ωB97M-V": 16.0, "PBE0-D3(BJ)": 16.5, "r²SCAN-D4": 14.9, "LC-ωPBE-D3(BJ)": 17.3, "CCSD(T)": 17.6}], "agreement": {"margin": 0.5, "all methods": {"on_each_member's_sign": {"agree": 2, "disagree": 0}, "on_each_pair's_order": {"agree": 1, "disagree": 0}}, "PBE0-D3(BJ) against ωB97M-V": {"on_each_member's_sign": {"agree": 2, "disagree": 0}, "on_each_pair's_order": {"agree": 1, "disagree": 0}, "mean_difference": 0.3, "mean_absolute_difference_as_percent_of_the_mean_size": 3.2, "mean_absolute_difference_in_changes_between_members_as_percent_of_their_mean_size": 3.0}, "r²SCAN-D4 against ωB97M-V": {"on_each_member's_sign": {"agree": 2, "disagree": 0}, "on_each_pair's_order": {"agree": 1, "disagree": 0}, "mean_difference": -0.55, "mean_absolute_difference_as_percent_of_the_mean_size": 5.9, "mean_absolute_difference_in_changes_between_members_as_percent_of_their_mean_size": 8.2}, "LC-ωPBE-D3(BJ) against ωB97M-V": {"on_each_member's_sign": {"agree": 2, "disagree": 0}, "on_each_pair's_order": {"agree": 1, "disagree": 0}, "mean_difference": 0.75, "mean_absolute_difference_as_percent_of_the_mean_size": 8.1, "mean_absolute_difference_in_changes_between_members_as_percent_of_their_mean_size": 8.2}, "CCSD(T) against ωB97M-V": {"on_each_member's_sign": {"agree": 2, "disagree": 0}, "on_each_pair's_order": {"agree": 1, "disagree": 0}, "mean_difference": 0.55, "mean_absolute_difference_as_percent_of_the_mean_size": 11.3, "mean_absolute_difference_in_changes_between_members_as_percent_of_their_mean_size": 15.7}}}, {"quantity": "the product's shortest bond from the centre to that ligand, in Å", "methods_and_checks": ["B3LYP-D4 in C-PCM water, with no outer waters. Each species' form was chosen by ωB97M-V, allowing for outer waters, and so needn't be its lowest without them, or in another method."], "members": [{"member": "q = 0", "note": "In [Sb(C₄H₄O₆)(OH)(H₂O)].", "B3LYP-D4": 2.046}, {"member": "q = −1", "note": "In [Sb(C₄H₃O₆)(OH)]⁻.", "B3LYP-D4": 2.019}]}]}